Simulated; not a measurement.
{"formula": "Ba3TaO6", "space_group": "C2/m", "property": "magnetic ordering temperature, exchange couplings and magnons", "method": {"name": "r²SCAN linear response, with a classical Monte Carlo", "program": "The DFT code and UppASD 6.0.2"}, "notes": ["These values belong to the calculated collinear order, which may well not be the real one, and another order would have others.", "The spins are turned slightly, with all the electrons free to relax, and the energy is mapped on E = −Σ J e·e over pairs of unit vectors, so a positive J favours parallel spins.", "The Curie–Weiss temperature is much rougher than an ordering temperature, and can have the wrong sign where couplings compete.", "A coupling's neighbours are the number of such pairs that an atom of its first site has, on average.", "An element's sites are numbered as they come in the structure.", "The values leave out spin–orbit coupling.", "The remaining notes are on the crystal's structure and ground state.", "Without a U, r²SCAN can turn an insulating oxide or halide with moments into a metal.", "r²SCAN can give a metal moments that are too large, or that the real one lacks, and can choose the wrong order."], "caution": "Some of these results are doubtful; see the notes after them.", "values": {"curie_temperature_K": 92, "mean_field_temperature_K": 160, "curie_weiss_temperature_K": 160, "model_keeps_the_order": true, "magnon_bandwidth_meV": 292, "spin_wave_stiffness_meV_Å2": 571, "exchange_stiffness_pJ_per_m": 1.3, "mean_spins_with_what_they_induce_μB": {"O1": 0.5}, "chief_couplings": [{"pair": "O1–O1", "distance_Å": 3.71, "neighbours": 2, "J_meV": 1.5}, {"pair": "O1–O1", "distance_Å": 4.02, "neighbours": 1, "J_meV": 24.5}, {"pair": "O1–O1", "distance_Å": 5.31, "neighbours": 1, "J_meV": 3.9}, {"pair": "O1–O1", "distance_Å": 5.47, "neighbours": 2, "J_meV": 0.5}, {"pair": "O1–O1", "distance_Å": 6.44, "neighbours": 4, "J_meV": 0.7}, {"pair": "O1–O1", "distance_Å": 10.71, "neighbours": 2, "J_meV": 1.3}, {"pair": "O1–O1", "distance_Å": 10.71, "neighbours": 4, "J_meV": 0.0}]}, "structure": {"cell": {"a": 10.619, "b": 6.17, "c": 6.361, "beta": 122.88}, "sites": [["Ba", "2a", 0, 0, 0], ["Ba", "4i", 0.2412, 0, 0.7218], ["Ta", "2d", 0, 0.5, 0.5], ["O", "4i", 0.2928, 0, 0.1888], ["O", "8j", 0.064, 0.2738, 0.3538]], "relaxed_in": "r²SCAN", "starting_structure": "a calculated one from the Alexandria database"}, "ground_state": {"method": "r²SCAN", "program": "dft", "energy_above_hull_meV_per_atom": 104, "magnetic_order": "ferromagnetic", "kind_of_order_is_decided_in_this_method": false}, "notes_on_the_results": {"notes": ["No d or f shell in it has a moment of over 0.25 μB, so the model takes the atoms with the largest moments for its spins. Such moments needn't act as rigid spins, so its temperatures may be far off.", "An oxide or a halide without a gap is often a false metal, whose couplings can be far from the real crystal's.", "In this calculation it is a metal. The moment on O2 (0.12 μB) counts as induced, and not as a spin. Induced moments are by Hirshfeld's partitioning.", "All of one atom's couplings add up to: O1 +41.4 meV. The model fades them out between 12 and 24 Å, and each sum is of the faded ones, though the chief couplings are given whole.", "In the model this order is stable against every small turn, so no spiral, canting or other order lies lower.", "Moments this small change their size as they turn, which the model leaves out, so the temperatures may be wrong by a factor of two or more.", "The magnons are from linear spin-wave theory without anisotropy. Their stiffness is the geometric mean of three principal values that run from 440 to 820 meV Å². The higher magnons would be broadened by the electrons' spin flips. The model holds these small moments at a fixed size, so its magnons may be far off.", "The response is on a k-mesh of 512 points, with a smearing of 0.1 eV.", "A metal's distant couplings converge slowly. In our test on 142 metals of up to 16 atoms, by the force theorem, a k-mesh 1.5 times as fine, with the couplings faded out by 36 Å, changed the mean-field temperature by a median 1%. It changed those stiffnesses and magnon speeds that we would give as values by a median 3%, and one in ten by over 14%, and it reversed the order's stability against small turns in 9 of the metals.", "The remaining notes are on the crystal's structure and ground state.", "The magnetic order is undecided, since the lowest states are too close to rank with confidence."]}, "run_times": {"this_property": ["r²SCAN single point (10 atoms, 96 k-points, spin-polarised, light settings): 12 s on 4 vCPUs (AMD EPYC).", "r²SCAN single point with exchange couplings (10 atoms, 8×8×8 k-mesh, spin-polarised): 9.2 min on 8 vCPUs (Intel Xeon).", "UppASD, classical Heisenberg Monte Carlo temperature scan with the model's ground state and spin waves (2 spins and 667 couplings per cell, supercells of some thousands of spins): 3.7 min on 2 vCPUs (AMD EPYC).", "Together these used 82 vCPU-minutes."]}}